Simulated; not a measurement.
{"formula": "V5O9", "space_group": "P-1", "property": "Bader charges", "method": {"name": "r²SCAN+U (U = 1 eV on V), with Bader's analysis of the density", "program": "our DFT code", "known_error": "In our tests on over 100 crystals, our DFT code's and VASP's mean charges of an element differed by 0.01 e in the median, and by about 0.3 e at most, in perchlorates, where our DFT code's match a calculation with all the electrons."}, "notes": ["Sites are numbered by element in the order of the structure's list, and are given only where an element's atoms differ by 0.05 e or more.", "A Bader charge is not an oxidation state: in a salt it's usually smaller, and in an alloy it also counts how the atoms share the space.", "Our own script averages the atoms' charges, and gives any maximum of the density on a bond between two like atoms of a non-metal or metalloid to those atoms.", "Electrons between the atoms, as in an electride, count as an atom's unless the density has a maximum there.", "The remaining notes are on the crystal's structure and ground state.", "r²SCAN+U can choose the wrong magnetic order, or give one to a crystal that really has none."], "caution": "The crystal's structure or ground state is in some doubt; see the notes after the results.", "values": {"mean_charges_e": {"V": 2.11, "O": -1.17}, "charges_of_unlike_sites_e": {"V1": 2.13, "V2": 2.04, "V3": 2.16, "V4": 2.15, "V5": 2.12, "V6": 2.01, "O1": -1.11, "O2": -1.11, "O3": -1.17, "O4": -1.15, "O5": -1.15, "O6": -1.22, "O7": -1.15, "O8": -1.25, "O9": -1.23}, "mean_basin_volumes_Å3": {"V": 7.3, "O": 11.7}}, "structure": {"cell": {"a": 5.5, "b": 6.962, "c": 8.404, "alpha": 70.55, "beta": 74.75, "gamma": 71.83}, "sites": [["V", "1a", 0, 0, 0], ["V", "1c", 0, 0.5, 0], ["V", "2i", 0.2659, 0.1833, 0.5754], ["V", "2i", 0.2782, 0.6776, 0.5833], ["V", "2i", 0.3599, 0.6634, 0.1963], ["V", "2i", 0.3593, 0.145, 0.2124], ["O", "2i", 0.0282, 0.688, 0.756], ["O", "2i", 0.0636, 0.7021, 0.4194], ["O", "2i", 0.0907, 0.696, 0.0788], ["O", "2i", 0.2526, 0.9631, 0.136], ["O", "2i", 0.2873, 0.996, 0.7943], ["O", "2i", 0.3113, 0.9643, 0.4647], ["O", "2i", 0.3719, 0.3498, 0.9772], ["O", "2i", 0.4086, 0.3488, 0.3269], ["O", "2i", 0.4189, 0.3678, 0.633]], "relaxed_in": "r²SCAN+U (U = 1 eV on V)", "starting_structure": "a measured one from the Crystallography Open Database"}, "ground_state": {"method": "r²SCAN+U", "program": "our DFT code", "energy_above_hull_meV_per_atom": 1, "magnetic_order": "ferromagnetic"}, "notes_on_the_results": {"notes": ["The remaining notes are on the crystal's structure and ground state.", "The crystal comes out as a metal with its U, which suits insulators: a U favours moments, and an order of charges or orbitals that would open a gap can be missed."]}, "run_times": {"this_property": ["Our DFT code, r²SCAN+U single point with Bader charges (28 atoms, 336 k-points, spin-polarised): 2.5 min on 16 vCPUs (AMD EPYC)."]}}